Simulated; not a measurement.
{"formula": "GdRh2", "space_group": "Fd-3m", "property": "relaxed structure and ground state", "method": {"name": "r²SCAN+D4", "program": "dft", "in_general": "The crystal is relaxed with density functional theory in a plane-wave PAW code, using r²SCAN+D4, with spin. That is r²SCAN, a meta-GGA functional, with the D4 correction for dispersion forces. DFT starts from a learned potential's guess (PET-MAD or PET-OMat) where that lies near the starting structure, and from the starting structure too where the guess goes far. A few collinear magnetic orders are tried wherever a moment survives, and the relaxation keeps the starting symmetry unless such an order lowers it. All this is at 0 K, for perfectly ordered crystals, without zero-point energy, spin–orbit coupling or a Hubbard U. D4 adds an attraction between pairs of atoms, whose strength goes by their elements, their numbers of neighbours and their estimated charges, and a term for triples. For many elements the pairs' strength can change abruptly with the number of neighbours, which put steps of up to 40 meV per atom in the energies of their measured crystals as we scaled the cells. Such steps turned up with Be, Na, Mg, K, Ca, Cr, Mn, Fe, Co, Ni, Rb, Sr, Tc, Ru, Pd, In, Sn, Cs, Ba, Eu, Re, Os, Tl and Pb, though seldom with some of them. Smaller ones, of up to about 7 meV per atom, also turned up with some of the other elements, most often Mo and W."}, "values": {"volume_Å3_per_atom": 17.56, "density_g_per_cm3": 11.44, "formation_energy_eV_per_atom": -0.727, "band_gap_eV": 0.0, "magnetic_order": "ferromagnetic", "net_spin_moment_μB_per_formula_unit": 7.03, "largest_atomic_spin_moment_μB": 7.12}, "structure": {"origin_choice": 2, "cell": {"a": 7.497}, "sites": [["Gd", "8a", 0.125, 0.125, 0.125], ["Rh", "16d", 0.5, 0.5, 0.5]], "relaxed_in": "r²SCAN+D4", "starting_structure": "a calculated one from the Materials Project", "before_relaxation": {"space_group": "Fd-3m", "origin_choice": 2, "cell": {"a": 7.531}, "sites": [["Gd", "8a", 0.125, 0.125, 0.125], ["Rh", "16d", 0.5, 0.5, 0.5]]}}, "notes_on_the_results": {"notes": ["Relaxed GdRh₂: space group Fd-3m, 6 atoms in the primitive cell, 17.56 Å³ per atom, 11.44 g/cm³", "Neighbours: Gd has 12 Rh at 3.11 Å and 4 Gd at 3.25 Å. Rh has 6 Rh at 2.65 Å and 6 Gd at 3.11 Å [icosahedron].", "Formation energy: −0.727 eV per atom, from ferromagnetic hcp Gd (space group P6_3/mmc) and fcc Rh (space group Fm-3m).", "Magnetism: ferromagnetic, with a net moment of 7.03 μB per formula unit (μ₀M = 1.555 T). The moments within atomic spheres, whose radii are about 0.4 of each atom's shortest bond and so grow with it, are Gd 7.12, Rh −0.14 μB.", "This is the lowest state found from six collinear starts. On the structure relaxed from parallel spins, rougher runs with fewer k-points give the states these energies in meV per Gd, by the share of Gd–Gd pairs that are opposed: parallel, 0; 3/4 at 3.25 Å and 1/4 at 6.22 Å, +15.0; 1/4 at 3.25 Å and 3/4 at 6.22 Å, +16.2; 1/4 at 3.25 Å and 7/12 at 6.22 Å, +17.5; all at 3.25 Å and all at 6.22 Å, +27. With the full k-points, and relaxed only where that promised a gain, the best other state lies 16.9 meV per Gd higher. The list leaves out further states, from +21 up.", "Band gap (r²SCAN+D4): none, so it is a metal. The density of states at the Fermi level, averaged over about 0.1 eV, is 0.47 per eV per atom. Its spin polarisation is 5%, in favour of the majority spin."]}, "run_times": {"this_calculation": ["r²SCAN+D4 single point, 8 runs (spin-polarised): from 5 s (6 atoms, 432 k-points, light settings) to 48 s (12 atoms, 256 k-points, light settings) on 4 vCPUs, summing to 2.3 min.", "r²SCAN+D4 single point, 3 runs (spin-polarised): from 10 s (12 atoms, 216 k-points, light settings) to 23 s (24 atoms, 108 k-points, light settings) on 16 vCPUs, summing to 48 s.", "r²SCAN+D4 relaxation (6 atoms, 7×7×7 k-mesh, spin-polarised, 5 steps): 29 s on 4 vCPUs (Intel Xeon).", "r²SCAN+D4 single point with band energies (6 atoms, 1,024 k-points, bands at 83 k-points, spin-polarised): 37 s on 4 vCPUs (Intel Xeon).", "Together these used 26 vCPU-minutes."]}}